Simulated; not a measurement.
{"formula": "C6H6CdINO3", "space_group": "P-1", "property": "orbital make-up of the electronic states", "method": {"name": "r²SCAN+rVV10, with Löwdin's projections of the states", "program": "our DFT code", "known_error": "In our tests on 61 crystals, our DFT code and VASP agreed within 0.05 eV on a centre and 1 point on a share nine times in ten, but another choice of orbitals often changes a share by 10 to 60% of itself, and typically moves a centre by 0.1 eV, or by 0.3 for an early metal's d and 0.7 for a metal's p."}, "notes": ["Our DFT code projects the states on free atoms' orbitals, made orthogonal by Löwdin's method, and our own script averages over energy, so counts and shares are approximate.", "A shell's centre is the mean energy of the middle 80% of its filled states, over all its element's atoms, and its marks are the means around their 10% and 90% points. Its count includes its share of the bonds, so a formally empty shell has one too.", "In our tests against measurement (in arXiv:1505.05245 and arXiv:2007.11150), r²SCAN put the d states of Zn and Cd 1.6 to 3.2 eV too high.", "Energies are from the valence-band top, and states are counted down to −12 eV, or −17 for Cd 4d. A shell may have gaps between its marks, so its centre is a mean and needn't be a level. Weight in a distant band can pull a mark far out, and the centre too.", "The shares of the highest filled and the lowest empty state are means over any states that are degenerate with them. Those within 0.3 eV can differ, since a flatter band nearby can outweigh that state.", "The rest of the states lies in shells that aren't named, such as most elements' outer s, or in no orbital, as between the atoms. Most metals' empty p shells aren't projected on, so their neighbours' counts and shares take in part of that weight.", "These states are calculated without spin–orbit coupling, which would split I 5p.", "The remaining notes are on the crystal's structure and ground state.", "The gap in r²SCAN+rVV10 is typically 20 to 30% too narrow, by our tests.", "With spin–orbit coupling a gap in r²SCAN+rVV10 is usually too narrow, so it needn't be nearer the real one than the gap without."], "caution": "Some of these results are doubtful; see the notes after them.", "structure": {"cell": {"a": 7.363, "b": 7.991, "c": 8.86, "alpha": 104.05, "beta": 93.16, "gamma": 114.25}, "sites": [["N", "2i", 0.2124, 0.3476, 0.1998], ["H", "2i", 0.1553, 0.2045, 0.3699], ["H", "2i", 0.2699, 0.4706, 0.0179], ["H", "2i", 0.2897, 0.9255, 0.9436], ["H", "2i", 0.3254, 0.2036, 0.8434], ["H", "2i", 0.3631, 0.1194, 0.5264], ["H", "2i", 0.3854, 0.322, 0.6205], ["Cd", "2i", 0.2009, 0.614, 0.361], ["C", "2i", 0.1949, 0.2001, 0.2532], ["C", "2i", 0.2116, 0.8888, 0.2318], ["C", "2i", 0.2234, 0.0462, 0.1651], ["C", "2i", 0.2583, 0.3476, 0.0554], ["C", "2i", 0.2687, 0.0454, 0.0145], ["C", "2i", 0.2873, 0.1987, 0.9592], ["O", "2i", 0.1959, 0.735, 0.1412], ["O", "2i", 0.2191, 0.9169, 0.3809], ["O", "2i", 0.4451, 0.2332, 0.6173], ["I", "2i", 0.245, 0.5766, 0.6741]], "relaxed_in": "r²SCAN+rVV10", "starting_structure": "a measured one from the Crystallography Open Database"}, "values": {"filled_shells": {"N 2p": {"electrons_per_atom": 3.7, "centre_eV": -4.36, "lower_mark_eV": -10.0, "upper_mark_eV": -1.1}, "H 1s": {"electrons_per_atom": 0.6, "centre_eV": -6.1, "lower_mark_eV": -9.7, "upper_mark_eV": -3.1}, "Cd 4d": {"electrons_per_atom": 10.0, "centre_eV": -6.59, "lower_mark_eV": -7.0, "upper_mark_eV": -5.3}, "C 2p": {"electrons_per_atom": 2.6, "centre_eV": -5.0, "lower_mark_eV": -9.9, "upper_mark_eV": -1.3}, "O 2p": {"electrons_per_atom": 4.9, "centre_eV": -3.37, "lower_mark_eV": -7.5, "upper_mark_eV": -0.7}, "I 5p": {"electrons_per_atom": 5.6, "centre_eV": -0.74, "lower_mark_eV": -2.5, "upper_mark_eV": -0.1}}, "shares_within_0.3_eV_of_the_valence_band_top_percent": {"I 5p": 68, "O 2p": 20, "C 2p": 5, "Cd 4d": 4, "N 2p": 2, "the rest": 2}, "shares_within_0.3_eV_of_the_conduction_band_bottom_percent": {"C 2p": 74, "N 2p": 10, "O 2p": 10, "the rest": 4}, "shares_of_the_highest_filled_state_percent": {"I 5p": 75, "O 2p": 16, "Cd 4d": 4, "C 2p": 4, "N 2p": 1, "the rest": 1}, "shares_of_the_lowest_empty_state_percent": {"C 2p": 72, "N 2p": 14, "O 2p": 8, "the rest": 5}}, "ground_state": {"method": "r²SCAN+rVV10", "program": "our DFT code", "energy_above_hull_meV_per_atom": 163, "magnetic_order": "none"}, "notes_on_the_results": {"notes": ["What a shell has below the lowest energy that is counted, as in the 2s bands of N, O and F, is left out, so its count can be short. That limit may run through a band here, so the marks and centres of N 2p may depend on it."]}, "run_times": {"this_property": ["Our DFT code, r²SCAN+rVV10 single point with density of states (36 atoms, 48 k-points, 504-point k-mesh for the density of states): 81 s on 16 vCPUs (AMD EPYC)."]}}